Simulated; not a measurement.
{"formula": "BaSi7P10", "space_group": "P1", "property": "barrier to an ion's migration", "of": {"ion": "Ba", "charge": 2, "mechanism": "vacancy", "path": "the easiest"}, "method": {"name": "HSE06 in a supercell, on paths from nudged elastic bands in the learned potential PET-MAD", "program": "The DFT code, with UPET 0.3.1 and ASE 3.30 for the paths", "known_error": ""}, "notes": ["The barrier is the least energy, above the lowest form of one isolated vacancy, at which the hops that were found join into an endless path. The energy to make the vacancy, its binding to other defects, and zero-point motion are left out.", "The supercell has 72 atoms and repeats every 11.0 Å, with the crystal's lattice held. The vacancy is made by removing Ba²⁺, against a uniform background charge, so no polaron goes with it. The lattice is r²SCAN's, and HSE06's own could give another barrier. The potential has no notion of charge, so its own energies may be those of another charge.", "The potential's own figures and the size corrections come from structures that the learned potential PET-MAD relaxed and DFT didn't. The potential was trained on r²SCAN, and has no notion of charge.", "Each energy has its own size correction, for the strain between the defect and its periodic copies, which the potential finds in a cell of 288 atoms. By a sum over point charges, the charge's interaction with its copies makes the barrier too high by about 1.0 eV divided by the static permittivity, which wasn't calculated.", "HSE06 samples the supercell's whole zone with one special k-point.", "Fixed settings of the search for hops, unless a run says otherwise: BFGS relaxes the defect's forms to 0.015 eV/Å or for 150 steps, whichever comes first. Each hop is first relaxed halfway along, in up to 5 of the roomiest ways past the atoms in between. Only hops that may bear on a barrier, and a few more, get a band, by one of those ways. Another way gets one only if its middle lies below that band's top, so a lower way can be missed. A band starts with 5 to 9 images between its ends, and has springs of 1 eV/Å² and the improved tangent. FIRE moves it to 0.3 eV/Å or for 25 steps, and then, with its top image climbing and looser limits for the others, to 0.04 eV/Å or for 80 steps. A band that passes a resting place is split there. A top image that hasn't settled is then moved on its own, by BFGS. A hop is given up if its ends relax to other places, if over 0.12 eV/Å is left on its top image, or if an atom jumps over 2.2 Å between images. In a larger cell BFGS relaxes each form and saddle to 0.01 eV/Å or for 110 steps, with a saddle kept from moving along its unstable mode, or along its band if none is found. It counts as lost there if its fastest atom's distance to one of its 4 nearest neighbours changes by over 0.3 Å. Any band still running 120 minutes into the search is stopped, and so is any relaxation at 180 minutes.", "Fixed settings of the denser bands in PET-MAD: up to 12 hops that still have no saddle, and may decide the easiest path or the barrier that was asked for, get such bands from two starts, and keep the lower. Those have 7 to 35 images between their ends, whatever number the run has set, and springs of 5 eV/Å². FIRE moves them whole for up to 250 steps, and only then do their top images climb, by BFGS. They are given up 220 minutes into the search, and in this potential the search's other two limits on time are 180 minutes longer than usual.", "Fixed settings of DFT's correction of a hop: it takes up to 10 quasi-Newton steps, which start from the potential's force constants and move no atom over 0.2 Å. They end once the next is predicted to change the energy by under 0.02 eV, or 0.06 after the last that is allowed, and that change is added. A saddle whose first forces reach 0.15 eV/Å (rms) is also tested by a step off it, if any step is left. HSE06 takes its own such steps after the semilocal functional's, from that one's geometry and force constants wherever it has settled the cell."], "caution": "Some of these results are doubtful; see the notes after them.", "structure": {"cell": {"a": 6.218, "b": 8.157, "c": 8.203, "alpha": 106.8, "beta": 98.75, "gamma": 105.32}, "sites": [["Ba", "1a", -0.002, 0.0011, 0.0004], ["Si", "1a", 0.0407, 0.825, 0.4482], ["Si", "1a", 0.2354, 0.586, 0.0878], ["Si", "1a", 0.4145, 0.2986, 0.7394], ["Si", "1a", 0.4861, 0.6427, 0.5236], ["Si", "1a", 0.5692, 0.0114, 0.3634], ["Si", "1a", 0.6651, 0.3833, 0.1722], ["Si", "1a", 0.9463, 0.4645, 0.6196], ["P", "1a", 0.1008, 0.3566, 0.8182], ["P", "1a", 0.2087, 0.7265, 0.6459], ["P", "1a", 0.2784, 0.092, 0.4575], ["P", "1a", 0.3527, 0.4327, 0.2535], ["P", "1a", 0.4493, 0.8453, 0.0837], ["P", "1a", 0.5436, 0.1678, 0.9136], ["P", "1a", 0.6659, 0.554, 0.7262], ["P", "1a", 0.7554, 0.9069, 0.5576], ["P", "1a", 0.8352, 0.255, 0.3486], ["P", "1a", 0.9178, 0.6393, 0.1659]], "relaxed_in": "r²SCAN", "starting_structure": "a calculated one from the Open Quantum Materials Database"}, "values": {"barrier_eV": 4.52, "path_crosses_the_crystal": "along a", "hops_calculated_in_DFT": [{"between": "two Ba sites", "length_Å": 6.22, "direction": "along a", "saddle_above_the_lowest_form_eV": 4.52}], "neighbours_of_the_moving_ion": {"at_the_limiting_saddle": "3 P at 2.80 to 2.88 Å and 6 Si at 3.54 to 4.08 Å", "nearest_other_atom_there": "P at 3.54 Å", "nearest_P_when_it_is_on_its_lattice_site": "12 at 3.43 to 3.76 Å"}, "size_correction_in_the_barrier_eV": -0.08, "by_the_learned_potential_alone": {"barrier_eV": 4.59, "energies_along_the_limiting_hop_without_size_correction_eV": [0.0, 0.47, 1.48, 2.84, 4.12, 4.67, 4.25, 3.28, 1.82, 0.54, 0.0], "limiting_hop_bows_by_Å": 0.7}}, "ground_state": {"method": "r²SCAN", "program": "dft", "energy_above_hull_meV_per_atom": 0, "magnetic_order": "none"}, "notes_on_the_results": {"notes": ["For comparison, r²SCAN by the DFT code puts the limiting saddle 4.78 eV above the same form of the vacancy, with the same correction for the cell's size, where HSE06 has 4.52.", "On the vacancy and the saddle as r²SCAN had relaxed them, HSE06 found forces of 0.03 and 0.05 eV/Å (rms), for which the change from relaxing, under 0.02 eV, was only estimated.", "The potential's own barrier is rough, as any over 3 eV is, since a potential learns few cells that are so squeezed.", "In the supercell the potential has 4.67 eV for the saddle that limits its own easiest path, and on the same structures, with no atom moved, a second potential, PET-OMat, has 4.23 eV.", "The search follows a limited number of forms and hops, and can miss a lower path. Of 3 candidate hops, 1 was followed to a saddle.", "The remaining notes are on the crystal's structure and ground state.", "At its size, the gap in r²SCAN is typically 20 to 40% too narrow, by our tests, and can be under half the real one."]}, "run_times": {"this_property": ["HSE06 single point, 3 runs: from 27 s (18 atoms, 18 k-points) to 81 s (71 atoms, 1 k-point, charged cell) on 16 vCPUs (Intel Xeon), summing to 2.8 min.", "r²SCAN single point, 6 runs: from 21 s (18 atoms, 18 k-points) to 36 s (71 atoms, 1 k-point, charged cell) on 4 vCPUs (Intel Xeon), summing to 3.0 min.", "The learned potential PET-MAD, relaxations and nudged elastic bands for a vacancy's hops, then single points of the smaller cell in PET-OMat (71 atoms, at least 1 path, minima and saddles relaxed again with 287 atoms): 2.6 min on 16 vCPUs (AMD EPYC).", "The learned potential PET-MAD, finite-difference Hessian to precondition DFT's steps, 2 runs (71 atoms): 51 to 65 s each on 4 vCPUs.", "Together these used 1.8 vCPU-hours."]}}